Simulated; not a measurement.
{"material": "amorphous Ga₀.₈Nb₀.₂O₁.₇ on monolayer MoS₂", "family": "amorphous insulators on monolayer channels", "design": {"channel": "MoS2", "host": "Ga", "guest": "Nb", "share": 0.2, "nitrogen": 0}, "what": "one periodic stack of amorphous Ga₀.₈Nb₀.₂O₁.₇ and monolayer MoS₂, with two interfaces", "formula": "Ga40Mo12Nb10H8O89S24", "method": "A stack is periodic, with one perfect trigonal prismatic sheet of 12 formula units between the two faces of a film of the insulator. The film was melted and quenched alone by the learned potential PET-MAD, with every mass set to 25 u, and four hydrogens on each face, which extra anions balance (two H₂O in an oxide). Restraints kept it within 21 Å, the anions apart, and each hydrogen on an anion near its face. That potential, with D3's dispersion, laid the sheet on the film and set the stack's height. Then r²SCAN+rVV10 relaxed its atoms for up to about eight steps at Γ, and r²SCAN at one other k-point lined up the sheet and the film's middle by the potentials at their atoms. The insulator's edges are medians over 6 cells of the glass alone, which PET-MAD quenched and r²SCAN relaxed. They are from PBE0 with 1/ε∞ of exact exchange, in one snapshot of PET-MAD's zero-point and 300 K vibrations. The sheet is cut from the 2H crystal, as r²SCAN+rVV10 relaxes that. Its edges are the free sheet's in HSE06, each moved as spin–orbit coupling moves r²SCAN's. The code is our DFT code, but for the crystal, the spin–orbit shifts and the glass's ε∞, which are VASP's.", "check_against_measurements": {"summary": "This method failed its check, against 20 barriers for holes by photoemission on MoS₂ and WS₂ of one or more layers. A change of insulator was 1.31 eV off (root mean square), where 0.5 was allowed and predicting no change gives 1.28. The values were 1.0 eV off, and the worst, one each of TiO₂ and ZnO, 2.5 eV. Three changes of channel on silica were 0.95 eV off, against 0.57. Six conduction edges by internal photoemission were from 0.4 eV too low to 1.4 eV too high. These figures are from before hydrogen was tethered to the anions in the melt. The channel's gap, which the barrier for electrons subtracts, is unchecked, as are the density, the permittivity and the bonds.", "properties": {}}, "caveats": ["The barriers rest on the dipoles of the film's faces, which the potential and the assumed amount of hydrogen set, and the standard errors leave that out. The potential feels no long-range field, and nothing keeps a film unpolarised. So a stack's barriers are for the film's middle, between faces whose own can differ by 2 eV. An insulator that is grown on a sheet may meet it quite differently, and its screening of the sheet's gap isn't included.", "A stack has a gap if r²SCAN gives it over 0.3 eV at its one k-point. The others are averaged in, and the mean is unsound if they are the majority.", "By our own rule, a cell is partly crystallised if its cations' strongest Bragg peak is over half a perfect crystal's. Glassy ones have 0.15 to 0.4 of it, and some lie between.", "The hybrid's gaps of these glasses can miss those of real films by about 2 eV either way. Silica's is 9.9 eV against a measured 8.9 (Afanas'ev and Stesmans, 2000).", "The quick quench leaves defects in some films, such as molecules of water, or silicon with under four anions."], "this_stack": {"electron_barrier_ev": 1.046, "hole_barrier_ev": 2.272, "r2scan_gap_at_one_k_point_ev": 2.126}, "mean_of_all_stacks": {"electron_barrier_ev": 0.733, "hole_barrier_ev": 2.585, "percent_with_a_gap": 100.0}, "partly_crystallised": false, "strongest_bragg_peak_of_the_cations": 0.227, "closest_pair_across_without_hydrogen": {"atoms": "S–O", "angstrom": 2.94}, "hydrogens_on_no_anion": 0, "oxygens_with_two_or_more_hydrogens": 2, "quench_ps": 15.0, "structure_from_learned_potential": {"lattice_angstrom": [[11.0, 0.0, 0.0], [-5.5, 9.526, 0.0], [0.0, 0.0, 25.769]], "sites_fractional": [["Mo", 0.1609, 0.626, 0.0611], ["S", 0.8274, 0.2926, 0.0007], ["S", 0.8259, 0.2918, 0.1211], ["Mo", 0.3267, 0.9579, 0.0607], ["S", 0.9939, 0.6249, 0.0011], ["S", 0.9937, 0.626, 0.1213], ["Mo", 0.1598, 0.1252, 0.0615], ["S", 0.8266, 0.7918, 0.0003], ["S", 0.8258, 0.7906, 0.1208], ["Mo", 0.3262, 0.4587, 0.0611], ["S", 0.9934, 0.1256, 0.001], ["S", 0.9923, 0.1257, 0.1216], ["Mo", 0.4926, 0.7923, 0.0607], ["S", 0.1596, 0.4588, 0.0009], ["S", 0.1599, 0.4593, 0.1214], ["Mo", 0.4943, 0.292, 0.061], ["S", 0.1606, 0.9599, 0.0009], ["S", 0.1606, 0.9588, 0.1215], ["Mo", 0.6604, 0.6251, 0.0607], ["S", 0.3263, 0.2909, 0.0013], ["S", 0.327, 0.2929, 0.1212], ["Mo", 0.8254, 0.9575, 0.0609], ["S", 0.4934, 0.6255, 0.0007], ["S", 0.4938, 0.6261, 0.121], ["Mo", 0.6604, 0.1247, 0.0603], ["S", 0.3263, 0.7919, 0.0004], ["S", 0.3272, 0.7927, 0.1213], ["Mo", 0.8266, 0.4585, 0.061], ["S", 0.4934, 0.1249, 0.0005], ["S", 0.4943, 0.1239, 0.1204], ["Mo", 0.9933, 0.792, 0.0608], ["S", 0.661, 0.4593, 0.0007], ["S", 0.6608, 0.4595, 0.1211], ["Mo", 0.993, 0.2926, 0.0611], ["S", 0.6595, 0.9577, 0.0], ["S", 0.659, 0.9585, 0.1211], ["O", 0.4024, 0.9992, 0.694], ["O", 0.9085, 0.5319, 0.437], ["O", 0.9652, 0.7074, 0.3595], ["O", 0.0161, 0.9531, 0.805], ["O", 0.2204, 0.3029, 0.5232], ["O", 0.9077, 0.6397, 0.6956], ["O", 0.3192, 0.9625, 0.2564], ["O", 0.9676, 0.1181, 0.6197], ["O", 0.7267, 0.9135, 0.8027], ["O", 0.9304, 0.1422, 0.7348], ["O", 0.5335, 0.1557, 0.3008], ["Ga", 0.2763, 0.3612, 0.6564], ["O", 0.1842, 0.1414, 0.2406], ["O", 0.2343, 0.6544, 0.7073], ["Ga", 0.9115, 0.5061, 0.3617], ["O", 0.9201, 0.243, 0.8214], ["Nb", 0.846, 0.951, 0.4391], ["O", 0.819, 0.6425, 0.5864], ["Ga", 0.18, 0.7268, 0.5686], ["Ga", 0.8013, 0.6179, 0.4562], ["O", 0.6372, 0.1048, 0.7438], ["Ga", 0.8863, 0.4377, 0.5993], ["Ga", 0.4213, 0.7121, 0.719], ["Ga", 0.0264, 0.8036, 0.833], ["O", 0.815, 0.8621, 0.3786], ["O", 0.5185, 0.9826, 0.3871], ["Ga", 0.9218, 0.2069, 0.6689], ["O", 0.1435, 0.277, 0.3755], ["O", 0.8225, 0.2979, 0.3613], ["O", 0.5736, 0.041, 0.8403], ["O", 0.4052, 0.5284, 0.2626], ["O", 0.5062, 0.8463, 0.2817], ["Ga", 0.4214, 0.5537, 0.8304], ["Ga", 0.347, 0.8802, 0.4267], ["Ga", 0.7337, 0.1803, 0.8068], ["Ga", 0.166, 0.2725, 0.451], ["Ga", 0.8842, 0.2441, 0.4919], ["O", 0.3632, 0.3513, 0.4277], ["Ga", 0.2456, 0.6306, 0.3608], ["O", 0.0679, 0.8771, 0.6305], ["O", 0.2374, 0.1947, 0.6199], ["Ga", 0.4526, 0.9558, 0.3143], ["O", 0.1946, 0.0454, 0.7094], ["Ga", 0.0801, 0.1471, 0.5635], ["Ga", 0.4782, 0.5513, 0.4224], ["O", 0.4876, 0.7097, 0.8705], ["O", 0.6003, 0.9696, 0.5587], ["O", 0.937, 0.3787, 0.6607], ["O", 0.1374, 0.3613, 0.7049], ["Nb", 0.0771, 0.5568, 0.48], ["O", 0.0584, 0.6049, 0.6157], ["O", 0.55, 0.8421, 0.6752], ["O", 0.0035, 0.8089, 0.9013], ["O", 0.3091, 0.8905, 0.5948], ["O", 0.4614, 0.422, 0.573], ["Ga", 0.5154, 0.7971, 0.513], ["O", 0.7399, 0.1124, 0.6404], ["O", 0.4488, 0.1661, 0.5096], ["Ga", 0.4625, 0.0218, 0.5499], ["Ga", 0.2984, 0.2548, 0.3649], ["O", 0.6614, 0.4342, 0.7278], ["Nb", 0.9964, 0.041, 0.2676], ["Ga", 0.5783, 0.7205, 0.6313], ["Ga", 0.5525, 0.8632, 0.8319], ["O", 0.7637, 0.8461, 0.6082], ["O", 0.8643, 0.6484, 0.802], ["Ga", 0.9792, 0.2748, 0.3559], ["Ga", 0.2807, 0.1797, 0.7579], ["Ga", 0.5969, 0.3262, 0.336], ["Ga", 0.095, 0.921, 0.4843], ["O", 0.1814, 0.2448, 0.7947], ["O", 0.4999, 0.4435, 0.8024], ["O", 0.8494, 0.1229, 0.416], ["O", 0.7002, 0.3592, 0.5984], ["O", 0.7564, 0.4928, 0.3257], ["Ga", 0.4485, 0.0104, 0.771], ["O", 0.4185, 0.5584, 0.6743], ["Ga", 0.527, 0.7055, 0.3033], ["O", 0.2172, 0.598, 0.5316], ["O", 0.2012, 0.9217, 0.4281], ["Ga", 0.6025, 0.295, 0.4727], ["O", 0.379, 0.328, 0.7095], ["Ga", 0.1307, 0.5145, 0.6584], ["O", 0.4718, 0.6848, 0.5737], ["O", 0.0806, 0.726, 0.5097], ["Ga", 0.7834, 0.6839, 0.3444], ["Ga", 0.133, 0.884, 0.3577], ["Ga", 0.6825, 0.1526, 0.4024], ["O", 0.9358, 0.4084, 0.5324], ["O", 0.222, 0.6651, 0.4298], ["O", 0.1629, 0.0379, 0.5421], ["O", 0.4059, 0.8824, 0.4938], ["O", 0.0039, 0.4867, 0.7662], ["O", 0.8531, 0.8544, 0.7085], ["O", 0.4364, 0.3391, 0.3146], ["O", 0.9008, 0.1031, 0.5259], ["O", 0.6632, 0.5948, 0.4062], ["O", 0.4064, 0.1471, 0.7936], ["O", 0.2359, 0.517, 0.8047], ["O", 0.5002, 0.3081, 0.8941], ["O", 0.9502, 0.1646, 0.2972], ["Ga", 0.1902, 0.6562, 0.7785], ["Ga", 0.7769, 0.0157, 0.5862], ["O", 0.5793, 0.2621, 0.403], ["O", 0.0189, 0.9304, 0.3128], ["O", 0.2736, 0.8173, 0.3482], ["O", 0.6734, 0.4738, 0.4985], ["O", 0.4294, 0.1391, 0.6057], ["Nb", 0.5388, 0.5098, 0.7241], ["Nb", 0.8844, 0.9636, 0.7646], ["O", 0.4149, 0.8235, 0.7771], ["O", 0.071, 0.4891, 0.3427], ["Ga", 0.5817, 0.0255, 0.6779], ["O", 0.6614, 0.6235, 0.6672], ["O", 0.0583, 0.3695, 0.4567], ["Nb", 0.2648, 0.0195, 0.646], ["O", 0.7059, 0.2014, 0.4741], ["O", 0.4766, 0.2662, 0.2149], ["O", 0.8465, 0.9122, 0.2264], ["O", 0.3534, 0.4299, 0.8919], ["Ga", 0.5487, 0.314, 0.8263], ["O", 0.5142, 0.6482, 0.7636], ["O", 0.4124, 0.6195, 0.3634], ["O", 0.4298, 0.6027, 0.4822], ["O", 0.2694, 0.0828, 0.3414], ["O", 0.0594, 0.071, 0.4505], ["Ga", 0.6503, 0.4781, 0.5716], ["O", 0.1728, 0.7935, 0.8071], ["O", 0.6875, 0.7052, 0.291], ["Nb", 0.849, 0.5213, 0.7547], ["O", 0.9008, 0.806, 0.4726], ["O", 0.208, 0.44, 0.6092], ["Nb", 0.0807, 0.3322, 0.7789], ["Nb", 0.8768, 0.7569, 0.6444], ["Nb", 0.3501, 0.1359, 0.2659], ["O", 0.7256, 0.3458, 0.8104], ["Ga", 0.3568, 0.226, 0.5571], ["Ga", 0.3345, 0.5051, 0.5481], ["O", 0.6746, 0.8613, 0.4723], ["H", 0.4342, 0.5346, 0.2268], ["H", 0.7779, 0.8253, 0.2463], ["H", 0.4232, 0.4559, 0.2796], ["H", 0.5687, 0.2781, 0.2101], ["H", 0.4031, 0.3735, 0.8968], ["H", 0.0282, 0.7475, 0.9191], ["H", 0.4882, 0.2286, 0.9139], ["H", 0.3801, 0.4945, 0.921]]}, "structure_after_r2scan": {"lattice_angstrom": [[11.0, 0.0, 0.0], [-5.5, 9.526, 0.0], [0.0, 0.0, 25.769]], "sites_fractional": [["Mo", 0.1643, 0.6042, 0.062], ["S", 0.8306, 0.2701, 0.001], ["S", 0.83, 0.2701, 0.1223], ["Mo", 0.3301, 0.937, 0.0621], ["S", 0.9977, 0.6043, 0.0014], ["S", 0.997, 0.6037, 0.1224], ["Mo", 0.1632, 0.1034, 0.0622], ["S", 0.83, 0.7706, 0.0014], ["S", 0.8301, 0.7696, 0.1225], ["Mo", 0.3296, 0.4367, 0.0619], ["S", 0.9965, 0.103, 0.0015], ["S", 0.9968, 0.104, 0.1228], ["Mo", 0.4968, 0.771, 0.062], ["S", 0.1633, 0.4372, 0.0012], ["S", 0.1635, 0.437, 0.1226], ["Mo", 0.4972, 0.2706, 0.0617], ["S", 0.1641, 0.9377, 0.0017], ["S", 0.1634, 0.937, 0.1229], ["Mo", 0.6643, 0.6038, 0.0619], ["S", 0.3293, 0.2694, 0.0016], ["S", 0.33, 0.2706, 0.122], ["Mo", 0.8297, 0.9365, 0.0623], ["S", 0.4972, 0.6042, 0.0016], ["S", 0.4967, 0.6035, 0.1226], ["Mo", 0.6638, 0.1033, 0.0615], ["S", 0.3305, 0.771, 0.0013], ["S", 0.3303, 0.7707, 0.1228], ["Mo", 0.8308, 0.437, 0.0615], ["S", 0.4965, 0.1033, 0.001], ["S", 0.4976, 0.1037, 0.1221], ["Mo", 0.9969, 0.7708, 0.0619], ["S", 0.6645, 0.4377, 0.0012], ["S", 0.6649, 0.4372, 0.122], ["Mo", 0.997, 0.2703, 0.0619], ["S", 0.6636, 0.9364, 0.0011], ["S", 0.6633, 0.9373, 0.1227], ["O", 0.4005, 0.0037, 0.6933], ["O", 0.911, 0.5435, 0.4368], ["O", 0.9684, 0.7202, 0.358], ["O", 0.0147, 0.9584, 0.8062], ["O", 0.2188, 0.3072, 0.5228], ["O", 0.9023, 0.6396, 0.6947], ["O", 0.3282, 0.9731, 0.257], ["O", 0.9674, 0.1219, 0.6198], ["O", 0.7242, 0.9184, 0.8021], ["O", 0.9289, 0.146, 0.7347], ["O", 0.5408, 0.1661, 0.3014], ["Ga", 0.2742, 0.3661, 0.6562], ["O", 0.1874, 0.1452, 0.2412], ["O", 0.2327, 0.6576, 0.7062], ["Ga", 0.9151, 0.5182, 0.3617], ["O", 0.9179, 0.2465, 0.8207], ["Nb", 0.8419, 0.9552, 0.4401], ["O", 0.8164, 0.6455, 0.5867], ["Ga", 0.1758, 0.7354, 0.5686], ["Ga", 0.7997, 0.6238, 0.4571], ["O", 0.6345, 0.1091, 0.7435], ["Ga", 0.8849, 0.442, 0.598], ["Ga", 0.4192, 0.7146, 0.7183], ["Ga", 0.0243, 0.8064, 0.8318], ["O", 0.8068, 0.8656, 0.3795], ["O", 0.5199, 0.9925, 0.3876], ["Ga", 0.9222, 0.2117, 0.6687], ["O", 0.1421, 0.281, 0.3743], ["O", 0.8301, 0.3093, 0.3632], ["O", 0.5698, 0.0429, 0.8396], ["O", 0.4078, 0.5378, 0.2609], ["O", 0.5037, 0.8505, 0.2838], ["Ga", 0.4181, 0.555, 0.8304], ["Ga", 0.3477, 0.8894, 0.4265], ["Ga", 0.7309, 0.1816, 0.8065], ["Ga", 0.1635, 0.2762, 0.4501], ["Ga", 0.8816, 0.2469, 0.4898], ["O", 0.3616, 0.3569, 0.4274], ["Ga", 0.2506, 0.6436, 0.3602], ["O", 0.0671, 0.8795, 0.631], ["O", 0.237, 0.1997, 0.6205], ["Ga", 0.4551, 0.9664, 0.3147], ["O", 0.1916, 0.0491, 0.7094], ["Ga", 0.0766, 0.1518, 0.5627], ["Ga", 0.4771, 0.5567, 0.4226], ["O", 0.485, 0.7117, 0.8697], ["O", 0.5978, 0.9743, 0.5596], ["O", 0.9354, 0.3824, 0.6594], ["O", 0.1342, 0.3647, 0.7041], ["Nb", 0.078, 0.5624, 0.4796], ["O", 0.0558, 0.6095, 0.6149], ["O", 0.5485, 0.846, 0.6752], ["O", 0.0002, 0.7966, 0.9003], ["O", 0.3081, 0.8976, 0.5945], ["O", 0.4593, 0.4265, 0.5727], ["Ga", 0.5125, 0.8026, 0.5138], ["O", 0.7398, 0.1162, 0.641], ["O", 0.4447, 0.1713, 0.5088], ["Ga", 0.4623, 0.0292, 0.5499], ["Ga", 0.2997, 0.2612, 0.3643], ["O", 0.6577, 0.4358, 0.7282], ["Nb", 0.9998, 0.054, 0.2675], ["Ga", 0.5773, 0.7248, 0.6312], ["Ga", 0.5493, 0.8654, 0.8315], ["O", 0.7623, 0.8504, 0.6082], ["O", 0.8614, 0.6521, 0.8003], ["Ga", 0.9901, 0.2964, 0.351], ["Ga", 0.2777, 0.1827, 0.7581], ["Ga", 0.5997, 0.3357, 0.3359], ["Ga", 0.0927, 0.9241, 0.4848], ["O", 0.1797, 0.2497, 0.7944], ["O", 0.5002, 0.4482, 0.8024], ["O", 0.8432, 0.1272, 0.4203], ["O", 0.6986, 0.3623, 0.5976], ["O", 0.7593, 0.5019, 0.3261], ["Ga", 0.4451, 0.0132, 0.7702], ["O", 0.4168, 0.5611, 0.6738], ["Ga", 0.5294, 0.7118, 0.3037], ["O", 0.2163, 0.608, 0.5317], ["O", 0.2016, 0.9305, 0.4286], ["Ga", 0.599, 0.3012, 0.4726], ["O", 0.3755, 0.3318, 0.7099], ["Ga", 0.1287, 0.5192, 0.6572], ["O", 0.4691, 0.6892, 0.5739], ["O", 0.0795, 0.7344, 0.5093], ["Ga", 0.7835, 0.6918, 0.3452], ["Ga", 0.1346, 0.897, 0.3584], ["Ga", 0.6845, 0.1621, 0.4029], ["O", 0.9352, 0.4126, 0.5312], ["O", 0.2228, 0.6711, 0.4293], ["O", 0.1596, 0.0423, 0.5425], ["O", 0.4058, 0.8897, 0.4936], ["O", 0.0023, 0.4898, 0.7654], ["O", 0.8521, 0.8584, 0.7088], ["O", 0.4384, 0.3459, 0.3142], ["O", 0.8984, 0.1083, 0.5264], ["O", 0.6616, 0.5985, 0.4065], ["O", 0.4047, 0.1506, 0.7929], ["O", 0.2341, 0.5212, 0.8043], ["O", 0.4958, 0.306, 0.8932], ["O", 0.9551, 0.1835, 0.2932], ["Ga", 0.1896, 0.6612, 0.7774], ["Ga", 0.7754, 0.0204, 0.5865], ["O", 0.5823, 0.2721, 0.4028], ["O", 0.0199, 0.9554, 0.3183], ["O", 0.2754, 0.8282, 0.349], ["O", 0.6711, 0.4797, 0.4988], ["O", 0.4286, 0.1452, 0.6052], ["Nb", 0.5365, 0.512, 0.7241], ["Nb", 0.8831, 0.9678, 0.7649], ["O", 0.412, 0.8262, 0.7765], ["O", 0.0758, 0.5029, 0.3408], ["Ga", 0.5801, 0.0293, 0.6776], ["O", 0.6592, 0.6273, 0.6672], ["O", 0.06, 0.3771, 0.4559], ["Nb", 0.2634, 0.0259, 0.6458], ["O", 0.7022, 0.2089, 0.4751], ["O", 0.4852, 0.2775, 0.2159], ["O", 0.8527, 0.9175, 0.2274], ["O", 0.3484, 0.4277, 0.8907], ["Ga", 0.5477, 0.3173, 0.8256], ["O", 0.5106, 0.6501, 0.7631], ["O", 0.4134, 0.6252, 0.3636], ["O", 0.4262, 0.6066, 0.4823], ["O", 0.2761, 0.0904, 0.3412], ["O", 0.0562, 0.0757, 0.4508], ["Ga", 0.648, 0.482, 0.5719], ["O", 0.17, 0.8008, 0.8025], ["O", 0.6888, 0.7104, 0.2911], ["Nb", 0.8461, 0.5223, 0.7545], ["O", 0.8981, 0.8117, 0.4731], ["O", 0.2065, 0.4446, 0.6084], ["Nb", 0.0784, 0.3364, 0.7785], ["Nb", 0.8753, 0.7598, 0.6448], ["Nb", 0.3567, 0.1461, 0.2655], ["O", 0.7248, 0.3489, 0.81], ["Ga", 0.3535, 0.2306, 0.5568], ["Ga", 0.3331, 0.51, 0.5477], ["O", 0.6717, 0.8631, 0.4741], ["H", 0.4367, 0.5462, 0.2249], ["H", 0.784, 0.8304, 0.2469], ["H", 0.4245, 0.464, 0.2768], ["H", 0.5804, 0.298, 0.2109], ["H", 0.3979, 0.3707, 0.8953], ["H", 0.0084, 0.7206, 0.9152], ["H", 0.4731, 0.2192, 0.9102], ["H", 0.3721, 0.4885, 0.9209]]}, "definitions": "The barrier for holes is the channel's valence edge less the insulator's, and that for electrons is the insulator's conduction edge less the channel's. By our own rule, the glass's valence edge passes over one filled level for every 20 anions, which in oxides usually puts it 0.2 to 0.7 eV under the highest, and with nitrogen can put it further. Its conduction edge passes over up to as many empty levels that are spread over fewer than ten atoms.", "run_times": ["r²SCAN and HSE06 on the channel in our DFT code, 2 runs (3 to 12 atoms): 8 to 30 s each on 16 vCPUs (AMD EPYC, Intel Xeon).", "melt, quench and vibrations of the glass with PET-MAD, 6 runs (119 atoms): 2,538 to 2,994 s each on 4 vCPUs (AMD EPYC).", "r²SCAN relaxation of the glass in our DFT code, 6 runs (119 atoms): 226 to 784 s each on 16 vCPUs (AMD EPYC).", "levels of the glass in our DFT code, once with HSE06 and twice with dielectric-dependent PBE0, 6 runs (119 atoms): 378 to 863 s each on 16 vCPUs (AMD EPYC, Intel Xeon).", "melt and quench of the film with PET-MAD, 16 runs (147 atoms): 2,465 to 3,676 s each on 4 vCPUs (AMD EPYC).", "relaxation of the sheet on the film with PET-MAD and D3, 16 runs (183 atoms): 520 to 2,591 s each on 4 vCPUs (AMD EPYC).", "r²SCAN+rVV10 relaxation of the stack in our DFT code, 16 runs (183 atoms): 68 to 281 s each on 16 vCPUs (AMD EPYC, Intel Xeon)."]}